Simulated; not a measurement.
{"formula": "Y2HfIr4Ga3", "space_group": "P-4m2", "property": "electric field gradients and quadrupole couplings", "method": {"name": "r²SCAN", "program": "dft", "known_error": "These runs use's own PAW data, which differ from the ground state's."}, "notes": ["The gradients are for atoms at rest. Vzz is the tensor's principal value of largest size. A coupling is the size of eQVzz/h, for the isotope's tabulated quadrupole moment Q (Stone, IAEA, INDC(NDS)-0833, 2021). A site's number counts its element's sites in the structure's order.", "Spin–orbit coupling is left out, which can move the gradients at and beside Hf and Ir. In our tests it moved some heavy elements' by next to nothing, and Bi's in Bi₂Se₃ by over half."], "caution": "Some of these results are doubtful; see the notes after them.", "values": {"sites": {"Y": {"Vzz_1e21_V_per_m2": 0.83, "asymmetry": 0.12}, "Hf": {"Vzz_1e21_V_per_m2": 5.31, "asymmetry": 0.0, "isotope": "177Hf", "quadrupole_coupling_size_MHz": 433, "highest_NQR_line_MHz": 92.7}, "Ir1": {"Vzz_1e21_V_per_m2": 30.9, "asymmetry": 0.0, "Vzz_axis": "along c", "isotope": "191Ir", "quadrupole_coupling_size_MHz": 610, "highest_NQR_line_MHz": 305}, "Ir2": {"Vzz_1e21_V_per_m2": 27.4, "asymmetry": 0.0, "Vzz_axis": "along c", "isotope": "191Ir", "quadrupole_coupling_size_MHz": 540, "highest_NQR_line_MHz": 270}, "Ir3": {"Vzz_1e21_V_per_m2": -32.7, "asymmetry": 0.65, "Vzz_axis": "along c (towards a neighbouring Ga)", "isotope": "191Ir", "quadrupole_coupling_size_MHz": 646, "highest_NQR_line_MHz": 345}, "Ga1": {"Vzz_1e21_V_per_m2": 1.91, "asymmetry": 0.0, "isotope": "69Ga", "quadrupole_coupling_size_MHz": 7.88, "highest_NQR_line_MHz": 3.94}, "Ga2": {"Vzz_1e21_V_per_m2": -3.47, "asymmetry": 0.02, "isotope": "69Ga", "quadrupole_coupling_size_MHz": 14.3, "highest_NQR_line_MHz": 7.18}}}, "structure": {"cell": {"a": 4.152, "c": 10.86}, "sites": [["Y", "2g", 0, 0.5, 0.2803], ["Hf", "1a", 0, 0, 0], ["Ir", "1c", 0.5, 0.5, 0.5], ["Ir", "1d", 0, 0, 0.5], ["Ir", "2g", 0, 0.5, 0.8524], ["Ga", "1b", 0.5, 0.5, 0], ["Ga", "2g", 0, 0.5, 0.6237]], "relaxed_in": "r²SCAN", "starting_structure": "a calculated one from the Alexandria database"}, "ground_state": {"method": "r²SCAN", "program": "dft", "energy_above_hull_meV_per_atom": 66, "magnetic_order": "none"}, "notes_on_the_results": {"notes": ["By Löwdin's projections in the DFT code, Ir1's d orbitals hold 8.11 electrons, and dxy + dx²−y² − (dxz + dyz)/2 − dz² is −0.12, with z along the axis of Vzz; Ir2's d orbitals hold 8.10 electrons, and dxy + dx²−y² − (dxz + dyz)/2 − dz² is −0.13, with z along the axis of Vzz; Ir3's d orbitals hold 8.13 electrons, and dxy + dx²−y² − (dxz + dyz)/2 − dz² is +0.11, with z along the axis of Vzz. These counts move charge from anions to cations, so they compare only between sites with like neighbours, and to about 0.03 electron. A positive imbalance makes Vzz more positive, but uneven p orbitals, which aren't counted, often outweigh it.", "The gradient at Ir1, Ir2 and Ir3 is less sure than the known error says.", "At Y, Hf, Ga1 and Ga2, a coarser mesh of k-points may change the gradient by up to a quarter, or by 0.04 × 10²¹ V/m² where it is small."]}, "run_times": {"this_property": ["r²SCAN single point with electric field gradients (10 atoms, 2,250 k-points): 70 s on 4 vCPUs (Intel Xeon).", "r²SCAN single point with electric field gradients on a coarser k-mesh as a check (10 atoms, 968 k-points): 29 s on 4 vCPUs (AMD EPYC).", "r²SCAN single point (10 atoms, 486 k-points): 61 s on 4 vCPUs (Intel Xeon).", "Together these used 11 vCPU-minutes."]}}